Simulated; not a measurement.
{"defect": "interstitial H", "place": "0.7 Å into the amorphous SiO₂ from interface 2, the first interface of SiO₂ with Hf₀.₅Zr₀.₅O₂", "stack": "Hf₀.₅Zr₀.₅O₂/SiO₂ on Si(001)", "series": ["interstitial H in a stack of Hf₀.₅Zr₀.₅O₂/SiO₂ on Si(001), by its depth at interface 2, the first interface of SiO₂ with Hf₀.₅Zr₀.₅O₂"], "model": "The clean cell has 289 atoms and is 10.9 × 10.9 Å in the plane. It repeats 16 Å of Si, 6 Å of amorphous SiO₂, 10 Å of amorphous Hf₀.₅Zr₀.₅O₂ and 6 Å of amorphous SiO₂, with no vacuum. The cell is a periodic stack of 16 Å of Si(001), at its own r²SCAN lattice in the plane, and 10 Å of amorphous Hf₀.₅Zr₀.₅O₂, of about 7.5 g/cm³, with 6 Å of amorphous SiO₂ between them on each side. The channel's two faces have 24 Si–O and 4 Si–H bonds, and 2 Si–Si between their own atoms. The film has just enough oxygen to close every shell. The learned potentials NEP89 and PET-MAD melted the film and cooled it over about 160 ps, with restraints that kept the faces' chosen bonds, the layers and a small dipole, and kept it from crystallising. It was chosen from several such quenches for a clean gap and a weak field in the channel, in r²SCAN, as HfO₂/SiO₂ on Si(001), whose elements were then changed. r²SCAN made and undid 12 defects in it, to let it settle, and relaxed its atoms and its period. A real interface has many local structures, and this is only one model.", "method": "Plane-wave PAW DFT in our DFT code, with waves that fade out about a cutoff of 510 eV and end at 561, the one k-point (¼, ¼, ¼) and 0.01 eV of Gaussian smearing. The meta-GGA r²SCAN and the screened hybrid HSE06 each relaxed all the atoms, at a fixed lattice. The learned potential PET-MAD, which knows no charge, relaxed 78 starts near this site and proposed 32 forms. Rough neutral single points, and then the relaxed states' orbitals, suggested which charges could be stable with the Fermi level between about -1.6 and 2.7 eV on HSE06's scale below. No charge past ±4 was tried, nor past ±2 in a cell that differs from the clean one only by an O atom or an added H. r²SCAN relaxed the likeliest forms, and some that were built by rule, with the charge +1, 0 or −1. In each charge that it held, it also relaxed any new form among the lowest two that another learned potential found from those forms and 32 or more distortions. That search had two rounds, whose starts and forms are counted together, repeats included. The second had more and other distortions, and handed up to twice as many forms to r²SCAN. HSE06 relaxed the lowest of them and further starts, with the charge +1 or −1. Each charge's lowest state was then solved again, in every functional, with a free spin and a search for lower electronic states. A charge counts only if it stays at the defect. Its periodic images are removed by this study's own solution of Komsa and Pasquarello's model, with a Gaussian charge and a fitted dipole between layers of calculated permittivity, lined up at the far atoms. As a check, HSE06 relaxed each state again in a cell of twice the area, without that search. A layer's band edges are calculated apart, in the same functional on a k-mesh, and lined up by the potential at its inner atoms. They are the bulk material's, and lack a thin layer's confinement, though a monolayer's are those of the lone sheet. A crystal's have r²SCAN's shift from spin–orbit coupling, which nothing else has, and a glass's lie in the tails of its bands. No energy has vibrations or temperature.", "known_errors": "Against 10 measured levels of dangling bonds at Si and SiC under SiO₂, HSE06 was 0.58 eV off on average (28% of the gap). That failed our check, as it did no better between like cases than predicting no change. On Si its +1/0 levels were on average 0.31 eV too low (28%), and its 0/−1 levels 0.13 eV too high (12%). On SiC those of a C adatom over a second-layer C, which may not be the measured centre, were 2.01 eV too high (62%). Against 46 measured levels of main-group defects in bulk crystals, placed in the middle of such stacks' channels, HSE06 gave a value for 43, and was 0.13 eV off on average (7% of the gap). That missed our marks, but beat predicting no change between like cases. Against 24 measured levels of transition metals placed likewise, HSE06 was 0.18 eV off on average (13% of the gap). That passed our check. Against 9 measured levels in insulators, which are less surely assigned, HSE06 gave a value for 7, and was 0.54 eV off on average (8% of the insulator's calculated gap), mostly too low. That missed our marks, but beat predicting no change between like cases. Against 36 measured valence offsets at insulators, HSE06 was 0.73 eV off on average (36% of their size), mostly too low. That missed our marks, but beat predicting no change between like cases. HSE06's isotropic hyperfine couplings were a median of 22% from 9 measured ones. That missed our marks, but beat predicting no change between like cases. This stack's HSE06 barrier for holes from Si into amorphous SiO₂, as a mean over its interfaces, is 0.60 eV (13%) under the median of 4 laboratories' measurements. This stack's HSE06 barrier for electrons from the valence edge of Si into amorphous SiO₂, as a mean over its interfaces, is 0.63 eV (15%) under the median of 2 laboratories' measurements. A 4×4 k-mesh moved r²SCAN's formation energies of seven defects by up to 0.03 eV (about 1%) in a stack on Si that is 12 Å wide, and a Si vacancy's by 0.18 eV (about 5%) in one of 11 Å. The search for forms had one round unless the method says two, and it can miss a lower one, above all in a glass. After one round, a harder search put some charge over 0.1 eV lower in r²SCAN in 18 of 70 random defects, by 0.55 eV on average (19% of those formation energies) and up to 1.3. After two, a third round did so in 8 of 50 others, by 0.47 eV on average (23% of those formation energies) and up to 1.0. A state with fewer than two unpaired electrons had our DFT code's light search for lower electronic states, and its standard one lowered none of 180 such states. In 139 defects, VASP's r²SCAN levels on the same structures differed by 0.02 eV on average (0.8% of the first layer's HSE06 gap).", "notes": ["In HSE06 these atoms have left their sites in the clean stack, by up to 1.6 Å: in charge −1, Si135. The energies and levels of such a charge include that rearrangement.", "The defect may have further levels in its own layer's wider gap, since a charge whose orbital lies in the bands of Si can't be kept on it here.", "In charge −1 it lies 2.5 Å into the amorphous SiO₂ from interface 2, the first interface of SiO₂ with Hf₀.₅Zr₀.₅O₂.", "In the cell of twice the area, the stack rearranged far from the defect in charge −1, so that gives no check."], "conventions": "Edges, levels and orbitals count from each functional's own valence edge of Si, where that layer comes nearest to the defect. A formation energy has the Fermi level there, and exchanges atoms with H₂ molecules. Atoms keep their numbers in the clean stack. The near atoms' places count from the defect's centre, with z across the layers. Each is at its periodic image nearest that, so a bond may cross the cell's edge. An IAO charge is an atom's charge in our DFT code's intrinsic atomic orbitals. A distortion includes any shift of whole layers against each other, which so small a cell can exaggerate.", "band_edges_eV": {"HSE06": {"Si": {"valence": 0.0, "conduction": 1.13}, "amorphous SiO₂": {"valence": -3.53, "conduction": 3.94}, "amorphous Hf₀.₅Zr₀.₅O₂": {"valence": -3.1, "conduction": 2.2}}, "HISS": {"Si": {"valence": 0.0, "conduction": 1.41}, "amorphous SiO₂": {"valence": -4.04, "conduction": 4.5}, "amorphous Hf₀.₅Zr₀.₅O₂": {"valence": -3.53, "conduction": 2.57}}, "TASK": {"Si": {"valence": 0.0, "conduction": 1.0}, "amorphous SiO₂": {"valence": -3.28, "conduction": 5.21}, "amorphous Hf₀.₅Zr₀.₅O₂": {"valence": -2.84, "conduction": 2.16}}, "r²SCAN": {"Si": {"valence": 0.0, "conduction": 0.76}, "amorphous SiO₂": {"valence": -2.94, "conduction": 3.43}, "amorphous Hf₀.₅Zr₀.₅O₂": {"valence": -2.63, "conduction": 1.59}}, "G₀W₀ from HSE06, in the bulk crystal, on HSE06's scale, with no like correction to the defect's levels": {"known_error": "G₀W₀'s edges aren't shown to be better than the hybrids'. It has no vertex terms or vibrations, its gap of Si is 1.41 eV, or 26% over the 1.12 measured at room temperature, and a start from r²SCAN made seven crystals' gaps 6 to 15% narrower.", "Si": {"valence": -0.55, "conduction": 0.86}}}, "lowest held charges as the Fermi level rises through the gap of Si": {"HSE06": ["+1", "−1"], "HISS": ["+1", "−1"], "TASK": ["−1"], "r²SCAN": ["+1", "−1"]}, "charge_transition_levels": [{"charges": "+1/−1", "eV": {"HSE06": 0.35, "HISS": 0.58, "TASK": -0.38, "r²SCAN": 0.07}, "against Si": {"in the gap": ["HSE06", "HISS", "r²SCAN"], "under the valence edge": ["TASK"]}, "in_HSE06": {"both_charges_can_be_the_lowest": true, "note": "The two charges differ in their bonds, so the distortion and any relaxation energy include that rebonding, which may have a barrier.", "from the edges of Si, eV": {"over_valence": 0.35, "under_conduction": 0.77}, "from the edges of amorphous SiO₂, eV": {"over_valence": 3.88, "under_conduction": 3.59}, "from the edges of amorphous Hf₀.₅Zr₀.₅O₂, eV": {"over_valence": 3.46, "under_conduction": 1.85}}}], "charge_states": [{"charge": "+1", "formation_energy_eV": {"HSE06": -0.45, "HISS": -0.64, "r²SCAN": -0.12}, "in_HSE06": {"net_spin_moment_mu_B": 0, "atoms": [{"atom": "H290", "bonds_angstrom": {"O264": 0.961}, "iao_charge": 0.44}], "new_bonds_angstrom": {"O264–H290": 0.96}, "largest_move_of_a_host_atom_angstrom": {"within 5 Å": 0.17, "beyond": 0.08}, "included_correction_for_periodic_images_eV": -0.09, "near_atoms_angstrom": {"H290": [0.0, 0.0, 0.0], "O264": [0.41, 0.08, 0.87], "O163": [-1.58, 1.31, 0.34], "Si135": [1.95, -0.38, 1.1], "Zr216": [-0.56, 1.81, 2.0], "O143": [2.09, -1.8, 0.4], "Si269": [-2.86, 0.49, -0.04], "O249": [-2.76, -0.92, 0.82], "O173": [2.95, 0.71, 0.52], "O221": [-1.33, -2.72, -1.04], "O205": [-0.84, 0.73, -3.02], "O256": [1.34, 2.4, 2.02], "O183": [-0.79, -2.73, 1.89], "O284": [-0.6, 0.3, 3.4], "O242": [-3.04, 0.26, -1.63], "O200": [2.15, -0.29, 2.75], "O214": [0.78, 2.73, -2.55]}}, "change of HSE06's formation energy in a cell of twice the area, eV": 0.01, "higher_forms_without_the_electronic_search": {"r²SCAN": [{"eV_higher": 0.18, "net_spin_moment_mu_B": 0, "new_bonds_angstrom": {"O163–H290": 0.99}}, {"eV_higher": 0.23, "net_spin_moment_mu_B": 0, "new_bonds_angstrom": {"O183–H290": 0.99}}, {"eV_higher": 1.11, "net_spin_moment_mu_B": 0, "new_bonds_angstrom": {"O190–Zr230": 2.49, "O249–H290": 1.03}}]}}, {"charge": "−1", "formation_energy_eV": {"HSE06": 0.25, "HISS": 0.52, "r²SCAN": 0.02}, "in_HSE06": {"net_spin_moment_mu_B": 0, "atoms": [{"atom": "H290", "bonds_angstrom": {"Si135": 1.466}, "iao_charge": -0.2}, {"atom": "Si135", "bonds_angstrom": {"H290": 1.466, "O264": 1.599, "O173": 1.621, "O143": 1.627}, "bond_angles_degrees": [106.0, 107.4, 109.3, 109.4, 111.4, 113.2], "iao_charge": 1.54, "iao_charge_in_the_clean_stack": 1.74}, {"atom": "O200", "bonds_angstrom": {"Hf176": 2.039, "Zr208": 2.041, "Hf255": 2.155}, "bond_angles_degrees": [102.2, 105.6, 110.4], "iao_charge": -0.73, "iao_charge_in_the_clean_stack": -0.85}, {"atom": "O173", "bonds_angstrom": {"Si135": 1.621, "Hf140": 1.946}, "bond_angles_degrees": [153.2], "iao_charge": -0.84, "iao_charge_in_the_clean_stack": -0.85}, {"atom": "Zr208", "bonds_angstrom": {"O200": 2.041, "O128": 2.159, "O256": 2.164, "O125": 2.164, "O286": 2.167, "O277": 2.208, "O273": 2.22}, "iao_charge": 1.59, "iao_charge_in_the_clean_stack": 1.59}], "new_bonds_angstrom": {"Si135–H290": 1.47}, "broken_bonds_angstrom": {"Si135–O200": 3.72, "O173–Zr208": 3.93}, "largest_move_of_a_host_atom_angstrom": {"within 5 Å": 1.63, "beyond": 0.47}, "included_correction_for_periodic_images_eV": -0.14, "near_atoms_angstrom": {"O264": [0.78, 0.34, 0.71], "Si135": [1.7, -0.27, -0.46], "H290": [1.02, -0.33, -1.76], "O163": [-1.58, 1.3, 0.31], "Zr216": [-0.27, 1.59, 1.76], "O143": [2.03, -1.81, -0.06], "Si269": [-2.85, 0.45, -0.03], "O249": [-2.75, -0.97, 0.81], "O173": [3.05, 0.61, -0.6], "O221": [-1.37, -2.79, -1.03], "O205": [-0.88, 0.72, -3.09], "O183": [-0.79, -2.69, 1.9], "O284": [-0.53, 0.31, 3.35], "O242": [-3.05, 0.21, -1.64], "O256": [1.53, 2.54, 2.07], "O214": [0.77, 2.72, -2.61], "O200": [2.27, -0.06, 3.21], "Zr208": [3.22, 1.74, 3.16], "Hf140": [4.77, 1.27, 0.03], "Hf176": [1.03, -0.17, 4.83], "O286": [4.15, 2.61, 1.4], "O277": [4.69, 0.15, 2.73], "Hf255": [3.79, -1.51, 3.7], "O128": [2.64, 1.33, 5.19], "O273": [2.55, 3.66, 4.06], "O125": [5.11, 2.63, 3.73]}}, "higher_forms_without_the_electronic_search": {"r²SCAN": [{"eV_higher": 0.93, "net_spin_moment_mu_B": 0, "new_bonds_angstrom": {"Hf140–H290": 2.18, "Si269–H290": 1.48}, "broken_bonds_angstrom": {"O252–Si269": 2.83}}, {"eV_higher": 1.57, "net_spin_moment_mu_B": 0, "new_bonds_angstrom": {"Zr216–H290": 2.01, "Zr245–H290": 1.99}}, {"eV_higher": 1.68, "net_spin_moment_mu_B": 0, "new_bonds_angstrom": {"O264–H290": 0.96}, "broken_bonds_angstrom": {"O173–Zr208": 3.51, "Hf176–O200": 2.96}}, {"eV_higher": 2.11, "net_spin_moment_mu_B": 0, "new_bonds_angstrom": {"O190–Zr230": 2.65, "Zr245–O249": 2.31, "Zr260–H290": 2.17, "Si269–H290": 1.55}, "broken_bonds_angstrom": {"Hf239–O286": 3.16}}]}}], "charges_tried_and_not_held": {"r²SCAN": {"0": "the charge or a change of bonds went elsewhere in the stack"}}, "agreement_of_the_functionals": {"formation_energies_of_one_sign": "2 of 2"}, "run_times": ["r²SCAN relaxation in our DFT code, 19 runs (289 to 290 atoms): 153 to 1,582 s each on 16 vCPUs (AMD EPYC, Intel Xeon, Intel Xeon 6975P-C).", "search of the defect's forms with the learned potential PET-MAD, 2 runs (290 atoms): 676 to 720 s each on 16 vCPUs (AMD EPYC).", "r²SCAN single point with a search for lower states in our DFT code, 4 runs (289 to 290 atoms): 189 to 405 s each on 32 vCPUs (AMD EPYC, AMD EPYC 9755).", "r²SCAN rough single points on the proposed forms in our DFT code, 7 runs (290 atoms): 186 to 350 s each on 16 vCPUs (AMD EPYC, AMD EPYC 9755, Intel Xeon).", "relaxations with a learned potential, and not DFT, 4 runs (290 atoms): 9 to 14 s each on one shared H100.", "HSE06 relaxation in our DFT code, 3 runs (289 to 290 atoms): 451 to 775 s each on 32 vCPUs (AMD EPYC, Intel Xeon).", "HSE06 single point with a search for lower states in our DFT code (289 atoms): 1,316 s on 32 vCPUs (AMD EPYC).", "HSE06 single point with a search for lower states in our DFT code, 2 runs (290 atoms): 67 to 68 s each on one H100.", "HISS single point with a search for lower states in our DFT code, 3 runs (289 to 290 atoms): 1,520 to 2,070 s each on 32 vCPUs (AMD EPYC).", "TASK single point with a search for lower states in our DFT code, 3 runs (289 to 290 atoms): 173 to 197 s each on 32 vCPUs (AMD EPYC).", "HSE06 relaxation in our DFT code (578 atoms): 70 s on one H200.", "HSE06 relaxation in our DFT code, 2 runs (579 atoms): 70 to 129 s each on one H100."]}